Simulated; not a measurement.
{"formula": "TlCuSe", "space_group": "P4/nmm", "property": "orbital make-up of the electronic states", "method": {"name": "r²SCAN+rVV10, with Löwdin's projections of the states", "program": "our DFT code", "known_error": "In our tests on 61 crystals, our DFT code and VASP agreed within 0.05 eV on a centre and 1 point on a share nine times in ten, but another choice of orbitals often changes a share by 10 to 60% of itself, and typically moves a centre by 0.1 eV, or by 0.3 for an early metal's d and 0.7 for a metal's p."}, "notes": ["Our DFT code projects the states on free atoms' orbitals, made orthogonal by Löwdin's method, and our own script averages over energy, so counts and shares are approximate.", "A shell's centre is the mean energy of the middle 80% of its filled states, over all its element's atoms, and its marks are the means around their 10% and 90% points. Its count includes its share of the bonds, so a formally empty shell has one too.", "Energies are from the valence-band top, and states are counted down to −12 eV, or −17 for Tl 6s, Tl 6p and Se 4p. A shell may have gaps between its marks, so its centre is a mean and needn't be a level. Weight in a distant band can pull a mark far out, and the centre too.", "The shares of the highest filled and the lowest empty state are means over any states that are degenerate with them. Those within 0.3 eV can differ, since a flatter band nearby can outweigh that state.", "The rest of the states lies in shells that aren't named, such as most elements' outer s, or in no orbital, as between the atoms. Most metals' empty p shells aren't projected on, so their neighbours' counts and shares take in part of that weight.", "These states are calculated without spin–orbit coupling, which would split Se 4p and Tl 6p, and could mix or swap the make-up of the band edges.", "The remaining notes are on the crystal's structure and ground state.", "r²SCAN+rVV10 puts Cu's and Ag's filled d levels too high, so such a compound's gap is typically 0.6 to 1.1 eV too narrow, and can close."], "caution": "The crystal's structure or ground state is in some doubt; see the notes after the results.", "structure": {"origin_choice": 2, "cell": {"a": 4.008, "c": 8.336}, "sites": [["Tl", "2c", 0.25, 0.25, 0.3475], ["Cu", "2a", 0.75, 0.25, 0], ["Se", "2c", 0.25, 0.25, 0.8201]], "relaxed_in": "r²SCAN+rVV10", "starting_structure": "a calculated one from the Open Quantum Materials Database"}, "values": {"filled_shells": {"Tl 6s": {"electrons_per_atom": 1.8, "centre_eV": -5.75, "lower_mark_eV": -7.7, "upper_mark_eV": -2.7}, "Tl 6p": {"electrons_per_atom": 1.1, "centre_eV": null, "lower_mark_eV": null, "upper_mark_eV": -1.1}, "Cu 3d": {"electrons_per_atom": 9.8, "centre_eV": -2.42, "lower_mark_eV": -3.9, "upper_mark_eV": -1.2}, "Se 4p": {"electrons_per_atom": 4.7, "centre_eV": -3.75, "lower_mark_eV": -6.6, "upper_mark_eV": -0.8}}, "shares_within_0.3_eV_of_the_valence_band_top_percent": {"Se 4p": 51, "Cu 3d": 38, "Tl 6p": 5, "Tl 6s": 4, "the rest": 2}, "shares_within_0.3_eV_of_the_conduction_band_bottom_percent": {"Tl 6p": 70, "Cu 3d": 8, "Tl 6s": 6, "Se 4p": 5, "the rest": 12}, "shares_of_the_highest_filled_state_percent": {"Se 4p": 57, "Cu 3d": 34, "Tl 6s": 7, "Tl 6p": 1, "the rest": 1}, "shares_of_the_lowest_empty_state_percent": {"Tl 6p": 73, "Cu 3d": 9, "Tl 6s": 8, "Se 4p": 1, "the rest": 10}}, "ground_state": {"method": "r²SCAN+rVV10", "program": "our DFT code", "energy_above_hull_meV_per_atom": 26, "magnetic_order": "none"}, "notes_on_the_results": {"notes": ["Part of Tl 6p lies far down, among the s bands, which pull its lower mark down to −13.4 eV, and can pull its centre too, which comes out at −5.07 eV, so neither is given as a value.", "The remaining notes are on the crystal's structure and ground state.", "Another structure of this formula, one built by analogy with a form of TlAgSe, in space group Pnma, lies 11 meV per atom below the crystal."]}, "run_times": {"this_property": ["Our DFT code, r²SCAN+rVV10 single point with density of states (6 atoms, 196 k-points, 1,372-point k-mesh for the density of states): 8 s on 16 vCPUs (AMD EPYC)."]}}